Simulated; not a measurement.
{"formula": "CsBa2SnS4Cl", "space_group": "I4/mcm", "property": "band gap under pressure", "method": {"name": "r²SCAN+rVV10, from cells of slightly less and more volume with the shape and atoms relaxed, at 0 K", "program": "dft", "known_error": "In our tests of r²SCAN on nine mostly stiff crystals without moments, the gap's dE/d ln V was on average 1.0 eV from the measured one and its dE/dP 7 meV per GPa, though a soft crystal's error per GPa can be many times that."}, "notes": ["The slopes leave out spin–orbit coupling, which can change them.", "The remaining notes are on the crystal's structure and ground state.", "The gap in r²SCAN+rVV10 is typically 20 to 30% too narrow, by our tests."], "structure": {"cell": {"a": 8.719, "c": 14.182}, "sites": [["Cs", "4a", 0, 0, 0.25], ["Ba", "8h", 0.1607, 0.6607, 0], ["Sn", "4b", 0, 0.5, 0.25], ["S", "16l", 0.1448, 0.6448, 0.3616], ["Cl", "4c", 0, 0, 0]], "relaxed_in": "r²SCAN+rVV10", "starting_structure": "a calculated one from the Open Quantum Materials Database"}, "values": {"gap_slope_with_pressure_meV_per_GPa": 52.0, "gap_slope_with_log_volume_eV": -1.79, "least_direct_gap_slope_with_log_volume_eV": -1.95, "hydrostatic_bulk_modulus_GPa": 34.5}, "ground_state": {"method": "r²SCAN+rVV10", "program": "dft", "energy_above_hull_meV_per_atom": 0, "band_gap_eV": 2.71, "band_gap_with_spin_orbit_eV": 2.71, "magnetic_order": "none"}, "notes_on_the_results": {"notes": ["With 2% less and more volume (steps of 0.02 in ln V), and the shape and atoms relaxed, the pressure changes by +0.72 and −0.66 GPa, which is a bulk modulus of 34.5 GPa. Each 1% of volume changes a by 0.42% and c by 0.16%.", "The r²SCAN+rVV10 gap changes by +35 meV when squeezed and by −37 meV when stretched, so dE/d ln V is −1.79 eV and dE/dP is 52.0 meV per GPa.", "The least direct gap changes by +38 meV when squeezed and by −40 meV when stretched, so its dE/d ln V is −1.95 eV and its dE/dP is 56.6 meV per GPa."]}, "run_times": {"this_property": ["r²SCAN+rVV10 relaxation in a fixed cell, 5 runs (18 atoms, 75 k-points): from 10 s (1 step) to 21 s (4 steps) on 16 vCPUs (AMD EPYC), summing to 80 s.", "r²SCAN+rVV10 single point with band energies, 3 runs (18 atoms, 16 k-points, bands at 17 k-points): 10 to 11 s each on 16 vCPUs (AMD EPYC), summing to 31 s.", "Together these used 30 vCPU-minutes."]}}